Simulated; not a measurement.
{"what": "One Ar atom of 50 eV hits a rearranged form of amorphous SiO₂ with F, along the normal, as an ion from a plasma would", "aimed_at": "a point 0.1 Å from the highest atom, which is F", "series": "Other records change one of the energy, the projectile, the angle, the aim and the surface.", "method": "Born–Oppenheimer dynamics on r²SCAN forces from plane-wave PAW DFT in VASP, at a cutoff of 400 eV, with the PAW files O_GW_new, Si_GW, H_GW, F_GW_new and Ar_GW, the Γ point, Gaussian smearing of 0.08 eV and no dipole correction. Our script moved the atoms by velocity Verlet, with a varying time step. The slab was relaxed in r²SCAN, to forces of 0.12 eV/Å, and starts at rest, with no thermal or zero-point motion. The Ar arrives as a neutral atom with 50 eV far from the surface, and stands for an ion that has been neutralised on its way in. The atoms at the slab's back are on weak springs, with friction and a mass of at least 16 daltons, so that they take up the shock as a deep solid would. Atoms over 6.8 Å to the side of the first contact have a weaker friction, which takes up what would have spread sideways, unless the projectile has touched them or they're off their sites. Spin-polarised states are tried as atoms come loose. They're also tried every 70 steps while a bond is broken. From 98 fs on, up to 32 more trials come every four steps while a recoil of B, C, N, O, S, Se, Mo or W that has been torn from its bonds has no moment, or has come back with a high spin (when a lower one is tried), and up to 20 of them every ten steps while a bond is broken and there's no spin. A torn recoil counts as loose. If a trial's state is lower, and the atom or group that gains the moment is loose, that gets the difference back as motion, having been pulled back by too high a state. Otherwise the difference is lost. Whatever comes clear of the slab is taken out of the cell, and its energy is corrected for the rest of its way by calculating it and the slab apart. The run ends 60 fs after the last atom had 1 eV or was on its way out, or at a limit of time or steps. It goes on for up to 510 fs after the hardest collision while a halogen, or a projectile heavier than He, is driven in and most of the energy is potential, since it may then rebound. If a bond has changed, an atom other than H is over 2 Å from its place, or the slab has gained or lost an atom, it's then relaxed with its back held, which is a sudden quench.", "surface": "The slab was cut from a glass that the learned potential PET-MAD-S 1.6 quenched from the melt, and that r²SCAN+rVV10 relaxed to zero stress. Its lower part is held, and the cut bonds there are capped with H or OH. That potential chose which silanols to condense, and annealed the top, and r²SCAN+rVV10 then chose among several forms. F took the place of every silanol's OH, and one Si bears two. This is one patch of 1.5 nm² of one glass, whose sites differ from each other and from other patches'. It has strained small rings, and hollows about 5 Å deep. Its highest filled level lies at its back. All that, and any count in its name, describes the surface as it was first made. A further search with nothing added, on learned potentials and then in DFT, found a rearranged form, which is the start here. Its energy against the first, in eV a cell, is -1.61 in r²SCAN+rVV10, -1.81 in RPBE and -1.60 in rev-vdW-DF2. Back bonds broken: 3 Si–O. New ones: 3 Si–O. A real surface needn't have this form. For this impact it was repeated sideways, to 2 times the area. The cell is Si₅₈O₁₀₈F₁₂H₁₂, over 290 Å², and 10.7 Å thick. Here only 38 atoms count as its back, and the rest are free.", "known_errors": "This is one trajectory, and no yield or mean. The first collision changes smoothly with the aim and the energy, but what leaves and what damage stays can change wholly with a shift of a few tenths of an Å, as a real surface's vibrations would bring. The surface is undamaged, where one under a plasma is soon disordered. The electrons stay in their ground state, so an ion's neutralisation energy and any heating of the electrons are left out. Along the part of its path that lies no more than 1 Å outside the slab, Lindhard and Scharff's formula puts the projectile's loss to them at 1.1 eV (2% of its energy), which is only a rough guide for so slow an atom, and ignores the slab's gap, which should lessen it. The usual cells' sizes and frictions were tested with the learned potential NEP89 and a ZBL repulsion, on 780 impacts of Ar at 25 to 75 eV on 13 surfaces, against cells of about 800 to 1,500 atoms, which for the amorphous ones were wider but no deeper. The projectile's fate was the same in 97%, and the energy that it kept differed by a mean 0.4% of the impact's. Where either cell lost an atom off its top, both lost as many in about 70%. The counts of broken bonds differed by 28% of their mean. This sort of impact hasn't been checked against measurements.", "doubts": ["Some of these results are doubtful; see the notes after them."], "depths": "Depths count down from the host's top, which is the highest atom of its own elements in the slab at rest, outside any loose molecule, and are negative above that. Bonds are judged by distance.", "first_atoms_near_the_line_of_flight_in_r²SCAN": [{"atom": "F", "depth_Å": -0.84, "off_the_line_by_Å": 0.1, "bonded_to": "1 Si", "its_shortest_bond_Å": 1.57, "Bader_charge_e": -0.82}, {"atom": "Si", "depth_Å": 0.43, "off_the_line_by_Å": 1.02, "bonded_to": "3 O and 1 F", "its_shortest_bond_Å": 1.57, "Bader_charge_e": 3.24}, {"atom": "O", "depth_Å": 1.64, "off_the_line_by_Å": 0.85, "bonded_to": "2 Si", "its_shortest_bond_Å": 1.62, "Bader_charge_e": -1.62}, {"atom": "Si", "depth_Å": 3.13, "off_the_line_by_Å": 1.48, "bonded_to": "4 O", "its_shortest_bond_Å": 1.62, "Bader_charge_e": 3.24}], "outcome_in_r²SCAN": "The Ar is reflected, and keeps 0.96 eV (1.9% of its energy). Nothing else leaves within 658 fs. Once relaxed, atoms of the slab that have moved by over 1 Å: 1 Si and 1 F (the deepest began 0.4 Å beneath the host's top). The furthest move is 9.86 Å. Bonds between its remaining atoms that are broken: 1 Si–F. New ones: 1 Si–F and 1 Si–O (1.70 to 1.83 Å).", "the_trajectory_in_r²SCAN": {"fs": 658, "steps": 312, "the_projectile's_greatest_depth_Å": 3.98, "its_closest_approaches_Å": {"F": 1.33, "O": 2.18, "Si": 2.42}, "falls_to_a_lower_electronic_state": ["0.01 eV at 34 fs, of which 0.01 went back into motion"], "what_came_clear": [{"what": "Ar", "through": "the top", "clear_after_fs": 598, "kinetic_energy_far_away_eV": 0.96, "degrees_from_the_normal": 28, "turned_by_degrees": 152, "cost_of_the_rest_of_its_way_when_taken_out_eV": 0.03}], "greatest_kinetic_energy_of_one_of_the_slab's_atoms_eV": {"O": {"in_the_trajectory": 4.11, "from_a_head-on_collision_of_two_free_atoms": 40.84}, "Si": {"in_the_trajectory": 7.49, "from_a_head-on_collision_of_two_free_atoms": 48.48}, "F": {"in_the_trajectory": 27.41, "from_a_head-on_collision_of_two_free_atoms": 43.68}}, "where_the_energy_is_at_the_end_eV": {"the_motion_of_all_that_left": 0.96, "the_motion_of_all_that_stayed": 4.26, "potential_energy": 8.11, "taken_up_by_friction": 37.83, "lost_in_changes_of_electronic_state": 0.0, "lost_by_the_total's_error": -1.15}, "some_steps": {"columns": ["fs", "the projectile's depth, Å", "its kinetic energy, eV", "its nearest atom, Å", "the slab's kinetic energy, eV", "the potential energy, eV"], "rows": [[0.8, -4.06, 50.0, "F 3.22", 0.0, 0.0], [5.0, -3.41, 49.85, "F 2.57", 0.0, 0.15], [9.2, -2.77, 47.72, "F 1.93", 0.05, 2.2], [13.7, -2.13, 32.5, "F 1.41", 3.03, 14.48], [15.9, -1.88, 20.52, "F 1.33", 9.66, 19.88], [22.5, -1.46, 3.37, "F 1.81", 35.31, 11.31], [41.6, -0.87, 2.04, "O 2.97", 35.7, 12.33], [60.9, -0.3, 1.97, "O 3.13", 32.1, 15.94], [162.2, 2.53, 2.02, "O 2.77", 13.24, 21.32], [295.8, 3.5, 0.74, "O 2.97", 10.66, 13.29], [430.4, 1.3, 1.0, "O 3.47", 6.82, 11.58], [579.9, -1.73, 1.0, "Si 4.06", 5.34, 8.72], [621.8, null, null, null, 4.55, 8.65]]}}, "the_hardest_collision": {"about": "The step with the greatest force on the projectile, before anything had left. Its potential energy counts from the slab at rest and the projectile far away, and is a single point in each method on r²SCAN's structures.", "fs": 15.9, "depth_Å": -1.88, "nearest_atom": "F", "distance_Å": 1.33, "r²SCAN_force_eV_per_Å": 53.0, "the_projectile's_kinetic_energy_eV": 20.52, "potential_energy_eV": {"r²SCAN": 19.88, "r²SCAN+rVV10": 19.8, "PBEsol": 19.1, "RPBE": 20.05}, "the_methods'_spread": "0.95 eV, which is 2% of the impact's energy"}, "afterwards": {"about": "The slab was relaxed in r²SCAN to forces of 0.06 eV/Å, which can leave a few tenths of an eV of strain. The lasting energy is that of this slab, and of each atom or group that was taken out, relaxed and at rest, over the untouched slab's and the free projectile's. The other methods' are single points on r²SCAN's structures.", "lasting_energy_eV (negative is downhill)": {"r²SCAN": 4.41, "r²SCAN+rVV10": 4.36, "PBEsol": 3.94, "RPBE": 4.04}, "methods_on_its_sign": "they agree", "starting_places_with_no_like_atom_within_1_Å": "1 Si and 1 F", "the_furthest_moves_of_over_1_Å": ["F from -0.08 0.07 0.84 to 4.58 -5.05 -6.18", "Si from -0.67 0.77 -0.43 to -1.19 1.63 -1.21"]}, "starting_structure": {"about": "36 atoms at and beneath the first contact, relaxed in r²SCAN. All places are in Cartesian Å, with x and y from the aim, and z from the host's top. The line of flight crosses x = y = 0 at z = 0.78.", "cell": [[11.864, 12.041, 0.0], [-12.232, 12.041, 0.0], [0.0, 0.0, 24.7]], "r²SCAN_gap_on_these_k-points_eV": 6.52, "atoms": ["F -0.08 0.07 0.84", "F -4.27 2.82 0.21", "O -2.14 1.30 0.00", "F 4.27 -3.88 0.00", "F -3.75 -5.31 -0.19", "Si -0.67 0.77 -0.43", "F 2.87 1.71 -0.51", "Si -3.42 1.92 -0.76", "O 0.30 1.99 -0.82", "O 1.94 4.05 -1.22", "O -4.39 0.73 -1.27", "Si 1.75 2.46 -1.35", "F -4.24 -1.84 -1.39", "O -0.79 -0.31 -1.64", "O -2.85 2.79 -1.99", "Si -4.32 -0.54 -2.26", "Si 2.17 5.25 -2.29", "O 4.53 -3.62 -2.56", "O 0.73 5.80 -2.78", "Si -3.16 4.12 -2.86", "O 1.90 2.09 -2.91", "Si -1.36 -0.60 -3.13", "O -1.76 4.87 -3.13", "O -5.68 -0.65 -3.13", "O -2.97 -0.45 -3.16", "O 4.23 0.97 -3.39", "O -0.92 -2.10 -3.55", "O -0.94 -4.71 -3.79", "Si 2.80 1.38 -4.04", "O -0.70 0.45 -4.19", "Si -1.42 -3.34 -4.48", "O 1.92 0.11 -4.56", "O -3.03 -3.26 -4.59", "Si 0.48 0.37 -5.29", "O 0.60 1.74 -6.14", "O 0.17 -0.79 -6.35"]}, "notes_on_the_results": {"doubts": ["The total energy rose by up to 1.17 eV (2% of the impact's energy)."]}, "run_times": ["r²SCAN relaxation in VASP, 2 runs (190 atoms): 3,731 to 4,796 s each on 32 vCPUs (AMD EPYC, Intel Xeon).", "single points of a free atom or molecule in VASP, in several spin states (r²SCAN) (1 atoms): 32 s on 16 vCPUs (AMD EPYC).", "a leg of a r²SCAN trajectory in VASP, 15 runs (191 atoms): 4,374 to 17,276 s each on 32 vCPUs (AMD EPYC, Intel Xeon).", "single points in VASP (r²SCAN, r²SCAN+rVV10, PBEsol, RPBE), 3 runs (190 to 191 atoms): 902 to 1,447 s each on 32 vCPUs (AMD EPYC, Intel Xeon).", "single points of a free atom or molecule in VASP, in several spin states (r²SCAN, r²SCAN+rVV10, PBEsol, RPBE) (1 atoms): 54 s on 16 vCPUs (AMD EPYC).", "r²SCAN relaxation in VASP, after an impact (190 atoms): 6,342 s on 32 vCPUs (AMD EPYC).", "r²SCAN single point in VASP, with Bader's charges by critic2 (190 atoms): 680 s on 32 vCPUs (AMD EPYC)."]}